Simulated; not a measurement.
{"material": "amorphous SiO₂/largely crystalline HfO₂ with an oxide layer of 75% Zr and 25% Ti", "family": "dipole layers between amorphous silica and largely crystalline hafnia", "design": {"dopant": "Zr", "codopant": "Ti", "share": 25}, "added_cations_1e14_per_cm2": {"Ti": 1.81, "Zr": 5.44}, "method": "Learned potentials made this structure. NEP89 quenched the two films, and PET-MAD relaxed them, and then, with every mass set to 25 u, melted the middle of the stack at 5000 K, held it at 3200 K for 4.5 ps, cooled it to 1400 K in 9 ps and then to 100 K, and relaxed it. r²SCAN at 500 eV (PAW, Γ point, dipole correction) then relaxed it for up to 12 steps, towards 0.12 eV/Å. Atoms tagged 0 stayed where the potentials put them, and those tagged 2 moved as one body. The undoped stacks' and crystalline oxides' values were calculated beforehand in the DFT code, with the same PAW files. A threshold shift is the vacuum step of a blank, which is the same stack with a layer of HfO₂, less this stack's.", "check_against_measurements": "This method missed its check: for six elements, differences between mean shifts were 0.32 V off, where 0.25 was allowed and predicting no change gives 0.44. That supports a large change's direction, and not its size. The other quantities are unchecked. Measured with Ti alone, in other stacks: about +0.25 V for 1 nm of its oxide (Maeng et al., Applied Physics Letters 96, 082905, 2010). No measured shift was compared for Zr.", "limits": "There is no silicon channel, gate metal or fixed charge, and the layer was put at the interface by hand. The potentials have no explicit long-range electrostatics. PET-MAD's energies favour large dipoles more than r²SCAN's do, so it probably exaggerates differences between layers. The slab's free faces can set its gap. The melt's height is fixed by an assumed volume for each oxide, which the added thickness mostly repeats.", "note": "This is one small glass. Its step scatters from glass to glass by 0.6 to 1.2 V, depending on the layer, so only the mean of many is a prediction. A state's shares are as the DFT code divides it among the atoms, and another division would give other shares.", "zero_of_the_shifts": "The blank only adds HfO₂ to HfO₂, which should shift nothing, yet its vacuum step lies 0.26 ± 0.05 V from that of the stack with no layer, for an unknown cause. So the zero of these shifts is unsure by about that much, and those from the blank were mostly more negative than the measured ones. This layer's mean shift is negative from the blank and positive from the stack with no layer, so the calculation doesn't show which way it moves a threshold.", "threshold_shift_of_all_cells_V": {"mean": -0.047, "standard_error": 0.061, "cells": 127, "mean_from_the_stack_with_no_layer": 0.218}, "r2SCAN": {"vacuum_step_hafnia_less_silica_eV": -0.726, "slab_gap_eV": 2.795, "highest_filled_state_shares": {"O": 0.94, "Si": 0.0, "Hf": 0.06, "Zr": 0.0, "Ti": 0.0}, "lowest_empty_state_shares": {"O": 0.19, "Si": 0.01, "Hf": 0.02, "Zr": 0.02, "Ti": 0.76}, "threshold_shift_V": -0.419, "largest_force_left_eV_per_angstrom": 0.268, "dopants": {"Ti": {"effective_coordination_number": 4.99, "oxygen_bond_angstrom": 1.931, "share_of_its_oxygens_on_Si": 0.18, "share_of_its_oxygens_on_Hf": 0.82}, "Zr": {"effective_coordination_number": 5.21, "oxygen_bond_angstrom": 2.07, "share_of_its_oxygens_on_Si": 0.42, "share_of_its_oxygens_on_Hf": 0.62}}, "Si_O_Si_bridges": 39, "oxygens_on_one_Si": 18, "O_O_bonds": 0}, "structure_from_the_learned_potentials": {"cell_angstrom": [10.5, 10.5, 29.0], "elements": "O O O O O O O O O Si O O Si Si O Si Si Si O O O O O O O Si O O O O O Si O O O O O O O O O O Si Si Si O Si O O O Si O O O Si Si O O Si Si Si O Si O Si Si O O Si O Si Si O Hf O O Hf Hf Hf O O Hf Hf O O O O Hf O O O O Hf Hf Hf Hf Hf O O O O Hf Hf O O O Hf O Hf O O O Hf Hf O O Hf O O Hf O Hf O O O Hf Hf O O O O O O Hf O O O O O O O O O O O Zr Zr O O O Ti O O Zr O Ti O O Zr O O O O O O Zr Zr O", "tags": "011011101101010001010010001001110010000111001101111111010001000001001111211122121221111211221111112221122222122211212222221212211111221222121111111111111111111111111111", "positions_angstrom": [[2.528, 2.356, 7.75], [2.39, 7.464, 11.037], [9.321, 0.286, 10.468], [9.384, 2.866, 5.477], [2.887, 0.736, 11.682], [0.438, 0.493, 12.423], [8.961, 5.027, 18.161], [5.701, 1.542, 8.135], [5.056, 2.146, 10.697], [2.454, 8.363, 9.696], [9.777, 0.232, 5.747], [1.3, 2.807, 12.392], [1.121, 2.605, 8.524], [10.182, 5.062, 15.251], [4.651, 5.591, 5.207], [5.046, 5.304, 8.362], [5.757, 1.38, 6.522], [10.036, 9.527, 9.709], [10.267, 6.33, 7.563], [8.672, 2.201, 12.367], [6.161, 8.542, 7.865], [0.676, 4.146, 8.367], [6.68, 9.068, 13.793], [8.3, 8.687, 6.195], [2.06, 7.514, 8.348], [2.782, 2.344, 6.131], [4.685, 10.327, 13.378], [6.246, 7.569, 5.422], [6.214, 5.723, 7.33], [9.484, 8.136, 10.317], [1.204, 9.488, 9.788], [8.362, 6.972, 10.515], [2.756, 3.814, 5.444], [6.211, 10.37, 6.048], [7.521, 2.142, 9.962], [10.495, 1.789, 7.683], [9.468, 9.701, 8.201], [2.093, 6.323, 6.038], [4.251, 1.66, 5.909], [4.093, 8.854, 9.575], [1.179, 1.939, 9.984], [6.878, 7.648, 10.106], [6.706, 8.83, 6.368], [8.045, 3.649, 6.064], [3.478, 0.967, 13.194], [4.1, 2.482, 13.146], [3.29, 5.213, 6.026], [2.365, 0.717, 14.303], [9.896, 4.266, 13.868], [4.765, 6.52, 9.359], [4.726, 3.264, 11.826], [5.737, 4.02, 9.083], [7.026, 0.219, 11.772], [7.657, 1.91, 17.924], [1.117, 7.121, 7.077], [8.167, 1.199, 11.119], [1.428, 1.684, 5.483], [7.371, 4.934, 5.235], [9.78, 4.975, 8.329], [1.439, 1.453, 11.506], [6.162, 5.963, 5.724], [6.855, 2.518, 6.087], [9.676, 9.382, 6.631], [8.59, 4.231, 7.504], [10.389, 1.69, 6.051], [5.505, 7.991, 9.242], [3.717, 4.89, 7.556], [0.492, 8.458, 6.385], [6.335, 0.062, 13.232], [8.962, 5.643, 9.668], [6.01, 2.466, 9.421], [6.251, 1.498, 18.757], [3.603, 9.122, 23.793], [4.377, 4.942, 14.842], [8.62, 2.644, 15.277], [5.188, 2.704, 18.822], [1.854, 2.721, 23.362], [1.854, 7.97, 23.36], [1.841, 1.426, 19.651], [7.106, 6.681, 23.729], [5.683, 8.361, 18.807], [3.603, 5.306, 22.262], [5.354, 7.969, 23.361], [7.997, 7.318, 17.987], [7.044, 0.943, 20.096], [2.857, 5.104, 13.6], [5.533, 5.504, 17.972], [0.108, 0.056, 22.262], [1.816, 5.62, 17.944], [10.313, 2.77, 19.395], [0.102, 3.872, 23.786], [5.353, 9.436, 21.973], [3.844, 9.49, 18.549], [7.064, 9.096, 17.513], [3.901, 4.09, 18.232], [0.328, 9.507, 18.098], [7.337, 3.249, 13.871], [10.082, 0.914, 17.605], [0.105, 6.682, 23.729], [3.605, 1.432, 23.735], [1.855, 4.185, 21.971], [4.775, 8.32, 14.806], [5.281, 6.664, 19.706], [8.856, 9.44, 21.969], [1.856, 1.459, 21.781], [8.857, 6.711, 21.774], [8.854, 2.719, 23.355], [0.105, 9.123, 23.786], [8.982, 1.197, 19.473], [7.101, 3.87, 23.782], [5.351, 1.457, 21.775], [7.105, 1.43, 23.726], [8.972, 6.492, 19.595], [1.873, 6.828, 19.59], [5.354, 6.708, 21.777], [0.833, 6.172, 15.199], [5.352, 2.72, 23.356], [8.853, 4.188, 21.967], [8.86, 1.46, 21.773], [0.104, 5.305, 22.26], [1.857, 6.707, 21.777], [7.104, 0.054, 22.26], [3.569, 7.946, 19.937], [3.604, 3.873, 23.788], [6.437, 4.55, 15.197], [7.103, 5.305, 22.26], [3.604, 0.055, 22.266], [0.209, 0.172, 20.088], [3.51, 0.327, 20.117], [3.975, 6.608, 15.822], [0.556, 8.919, 16.163], [3.632, 5.382, 19.988], [1.857, 9.434, 21.969], [8.855, 7.972, 23.357], [7.11, 5.847, 20.187], [3.604, 6.68, 23.732], [0.104, 1.431, 23.732], [5.352, 4.186, 21.966], [4.305, 9.125, 16.517], [7.105, 9.121, 23.786], [2.184, 3.158, 18.734], [6.66, 7.52, 15.811], [7.782, 10.238, 16.018], [8.618, 9.736, 18.64], [0.214, 5.408, 20.059], [0.877, 9.715, 14.239], [3.464, 6.149, 12.1], [2.134, 8.198, 18.016], [6.047, 3.936, 12.49], [2.594, 8.411, 14.418], [0.336, 4.213, 18.331], [8.184, 6.689, 12.122], [8.79, 5.994, 15.363], [10.349, 2.266, 13.644], [9.719, 8.576, 13.73], [8.803, 1.155, 16.316], [3.848, 4.441, 11.169], [5.619, 0.201, 18.033], [2.058, 7.335, 16.141], [2.052, 0.152, 18.119], [4.903, 6.775, 13.352], [0.092, 4.047, 16.484], [3.757, 3.851, 16.305], [0.031, 7.865, 19.36], [10.211, 0.736, 14.977], [8.161, 7.554, 13.923], [7.307, 5.745, 16.868], [6.58, 1.446, 14.018]]}, "structure_after_r2SCAN": {"cell_angstrom": [10.5, 10.5, 29.0], "elements": "O O O O O O O O O Si O O Si Si O Si Si Si O O O O O O O Si O O O O O Si O O O O O O O O O O Si Si Si O Si O O O Si O O O Si Si O O Si Si Si O Si O Si Si O O Si O Si Si O Hf O O Hf Hf Hf O O Hf Hf O O O O Hf O O O O Hf Hf Hf Hf Hf O O O O Hf Hf O O O Hf O Hf O O O Hf Hf O O Hf O O Hf O Hf O O O Hf Hf O O O O O O Hf O O O O O O O O O O O Zr Zr O O O Ti O O Zr O Ti O O Zr O O O O O O Zr Zr O", "tags": "011011101101010001010010001001110010000111001101111111010001000001001111211122121221111211221111112221122222122211212222221212211111221222121111111111111111111111111111", "positions_angstrom": [[2.528, 2.356, 7.75], [2.424, 7.48, 11.017], [9.456, 0.32, 10.404], [9.384, 2.866, 5.477], [2.979, 0.793, 11.564], [0.541, 0.556, 12.341], [9.26, 5.211, 17.858], [5.701, 1.542, 8.135], [5.295, 2.181, 10.746], [2.479, 8.372, 9.677], [9.777, 0.232, 5.747], [1.416, 2.87, 12.384], [1.121, 2.605, 8.524], [10.341, 5.144, 14.9], [4.651, 5.591, 5.207], [5.046, 5.304, 8.362], [5.757, 1.38, 6.522], [10.093, 9.525, 9.682], [10.267, 6.33, 7.563], [8.814, 2.252, 12.184], [6.161, 8.542, 7.865], [0.676, 4.146, 8.367], [6.817, 9.158, 13.543], [8.3, 8.687, 6.195], [2.06, 7.514, 8.348], [2.782, 2.344, 6.131], [4.819, 10.381, 13.188], [6.246, 7.569, 5.422], [6.214, 5.723, 7.33], [9.532, 8.133, 10.279], [1.253, 9.502, 9.746], [8.405, 6.974, 10.472], [2.756, 3.814, 5.444], [6.211, 10.37, 6.048], [7.666, 2.188, 9.784], [10.495, 1.789, 7.683], [9.468, 9.701, 8.201], [2.093, 6.323, 6.038], [4.251, 1.66, 5.909], [4.123, 8.846, 9.557], [1.18, 1.988, 9.98], [6.921, 7.662, 10.082], [6.706, 8.83, 6.368], [8.045, 3.649, 6.064], [3.587, 0.988, 13.081], [4.145, 2.505, 13.076], [3.29, 5.213, 6.026], [2.498, 0.703, 14.19], [9.75, 4.268, 13.642], [4.802, 6.509, 9.399], [4.78, 3.302, 11.799], [5.783, 4.024, 9.036], [7.136, 0.265, 11.558], [7.938, 2.107, 17.651], [1.117, 7.121, 7.077], [8.29, 1.255, 10.971], [1.428, 1.684, 5.483], [7.371, 4.934, 5.235], [9.78, 4.975, 8.329], [1.542, 1.538, 11.471], [6.162, 5.963, 5.724], [6.855, 2.518, 6.087], [9.676, 9.382, 6.631], [8.59, 4.231, 7.504], [10.389, 1.69, 6.051], [5.54, 8.0, 9.249], [3.717, 4.89, 7.556], [0.492, 8.458, 6.385], [6.468, 0.168, 13.032], [8.974, 5.633, 9.65], [6.113, 2.487, 9.378], [6.547, 1.641, 18.468], [3.908, 9.314, 23.435], [4.743, 5.015, 14.548], [8.76, 2.507, 15.041], [5.528, 2.886, 18.597], [2.158, 2.914, 23.004], [2.159, 8.163, 23.002], [2.124, 1.586, 19.268], [7.41, 6.873, 23.371], [6.061, 8.66, 18.73], [3.908, 5.499, 21.904], [5.659, 8.162, 23.003], [8.227, 7.514, 17.701], [7.354, 1.001, 19.758], [3.183, 5.155, 13.364], [5.788, 5.704, 17.667], [0.412, 0.249, 21.904], [1.979, 5.794, 17.542], [10.589, 2.973, 19.114], [0.406, 4.064, 23.428], [5.657, 9.629, 21.615], [4.152, 9.663, 18.24], [7.138, 9.163, 17.048], [4.251, 4.216, 17.95], [0.615, 9.671, 17.725], [7.596, 3.368, 13.673], [10.497, 1.18, 17.347], [0.409, 6.875, 23.371], [3.91, 1.624, 23.377], [2.159, 4.378, 21.613], [4.928, 8.389, 14.493], [5.588, 6.88, 19.377], [9.161, 9.633, 21.611], [2.161, 1.651, 21.423], [9.162, 6.904, 21.417], [9.158, 2.912, 22.997], [0.41, 9.316, 23.428], [9.297, 1.357, 19.157], [7.406, 4.062, 23.424], [5.655, 1.65, 21.417], [7.41, 1.623, 23.368], [9.264, 6.702, 19.265], [2.172, 7.009, 19.227], [5.658, 6.901, 21.419], [1.077, 6.131, 14.682], [5.657, 2.912, 22.998], [9.158, 4.381, 21.61], [9.164, 1.653, 21.415], [0.408, 5.498, 21.902], [2.161, 6.9, 21.419], [7.409, 0.246, 21.902], [3.851, 8.136, 19.604], [3.909, 4.065, 23.43], [6.802, 4.662, 15.046], [7.408, 5.498, 21.902], [3.909, 0.247, 21.908], [0.507, 0.326, 19.745], [3.801, 0.524, 19.756], [4.194, 6.684, 15.527], [0.701, 8.803, 15.898], [3.892, 5.587, 19.609], [2.162, 9.627, 21.611], [9.16, 8.165, 22.999], [7.412, 6.006, 19.832], [3.908, 6.873, 23.374], [0.409, 1.623, 23.374], [5.656, 4.379, 21.608], [4.975, 9.158, 16.3], [7.409, 9.314, 23.428], [2.472, 3.343, 18.39], [6.922, 7.562, 15.509], [7.928, 10.302, 15.608], [8.921, 10.037, 18.011], [0.517, 5.6, 19.701], [1.042, 9.682, 14.048], [3.717, 6.168, 11.835], [2.498, 8.321, 17.616], [5.962, 4.116, 12.602], [2.834, 8.498, 14.262], [0.577, 4.357, 18.003], [8.24, 6.643, 12.054], [9.078, 6.188, 15.15], [10.461, 2.229, 13.587], [9.904, 8.641, 13.427], [9.005, 1.099, 16.194], [3.91, 4.37, 10.965], [5.854, 0.428, 17.68], [2.23, 7.219, 15.858], [2.371, 0.279, 17.756], [5.148, 6.883, 13.063], [0.267, 4.125, 16.123], [4.133, 3.949, 16.035], [0.329, 8.074, 19.014], [10.409, 0.672, 14.856], [8.314, 7.679, 13.755], [7.598, 5.855, 16.638], [6.681, 1.586, 13.741]]}, "run_times": ["melt and quench of 2 cells with the learned potential PET-MAD, 64 runs (168 atoms): 2,771 to 4,837 s each on 4 vCPUs (AMD EPYC, Intel Xeon).", "r²SCAN relaxation, 128 runs (168 atoms): 106 to 725 s each on 16 vCPUs (AMD EPYC, Intel Xeon).", "HSE06 single point, 4 runs (168 atoms): 511 to 561 s each on 16 vCPUs (AMD EPYC)."]}